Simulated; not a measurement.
{"formula": "Sr2Ni3ZnAs4", "space_group": "P-4m2", "property": "orbital make-up of the electronic states", "method": {"name": "r²SCAN, with Löwdin's projections of the states", "program": "our DFT code", "known_error": "In our tests on 61 crystals, our DFT code and VASP agreed within 0.05 eV on a centre and 1 point on a share nine times in ten, but another choice of orbitals often changes a share by 10 to 60% of itself, and typically moves a centre by 0.1 eV, or by 0.3 for an early metal's d and 0.7 for a metal's p."}, "notes": ["Our DFT code projects the states on free atoms' orbitals, made orthogonal by Löwdin's method, and our own script averages over energy, so counts and shares are approximate.", "A shell's centre is the mean energy of the middle 80% of its filled states, over all its element's atoms, and its marks are the means around their 10% and 90% points. Its count includes its share of the bonds, so a formally empty shell has one too.", "In our tests against measurement (in arXiv:1505.05245 and arXiv:2007.11150), r²SCAN put the d states of Zn and Cd 1.6 to 3.2 eV too high.", "Energies are from the Fermi level, and states are counted down to −12 eV, or −17 for Zn 3d, As 4s and As 4p. A shell may have gaps between its marks, so its centre is a mean and needn't be a level. Weight in a distant band can pull a mark far out, and the centre too.", "Densities of states are of both spins, and are converged to about 5%, except beside narrow peaks and in dips. Those at the Fermi level are averaged over about 0.1 eV, so beside a steep edge they take in its tail.", "The rest of the states lies in shells that aren't named, such as most elements' outer s, or in no orbital, as between the atoms. Most metals' empty p shells aren't projected on, so their neighbours' counts and shares take in part of that weight.", "The empty d shell of Sr is projected on for the shares, and not for the counts.", "The d shell of Sr is wide enough to take in part of the neighbours' states, so its weight at the Fermi level can be too high."], "structure": {"cell": {"a": 4.246, "c": 9.9}, "sites": [["Sr", "2g", 0, 0.5, 0.2573], ["Ni", "1a", 0, 0, 0], ["Ni", "2g", 0, 0.5, 0.6126], ["Zn", "1b", 0.5, 0.5, 0], ["As", "1c", 0.5, 0.5, 0.5], ["As", "1d", 0, 0, 0.5], ["As", "2g", 0, 0.5, 0.8592]], "relaxed_in": "r²SCAN", "starting_structure": "a calculated one from the Alexandria database"}, "values": {"filled_shells": {"Ni 3d": {"electrons_per_atom": 8.9, "centre_eV": -1.86, "lower_mark_eV": -3.6, "upper_mark_eV": -0.7}, "Zn 3d": {"electrons_per_atom": 10.0, "centre_eV": -7.94, "lower_mark_eV": -8.0, "upper_mark_eV": -7.8}, "As 4s": {"electrons_per_atom": 1.7, "centre_eV": -11.5, "lower_mark_eV": -12.8, "upper_mark_eV": -6.5}, "As 4p": {"electrons_per_atom": 4.1, "centre_eV": -3.75, "lower_mark_eV": -6.2, "upper_mark_eV": -1.0}}, "states_at_the_fermi_level_per_eV_per_atom": 0.36, "mean_states_per_eV_per_atom_in_ranges_from_the_fermi_level": {"−1.5 to 0 eV": 0.92, "−0.3 to 0 eV": 0.41, "0 to 0.3 eV": 0.35, "0 to 1.5 eV": 0.26}, "shares_at_the_fermi_level_percent": {"Ni 3d": 50, "As 4p": 33, "Sr 4d": 9, "As 4s": 2, "the rest": 6}, "states_at_the_fermi_level_per_eV_per_atom_of_its_element": {"Sr 4d": 0.15, "Ni 3d": 0.6, "Zn 3d": 0.011, "As 4s": 0.022, "As 4p": 0.3}}, "ground_state": {"method": "r²SCAN", "program": "our DFT code", "energy_above_hull_meV_per_atom": 49, "magnetic_order": "none"}, "notes_on_the_results": {"notes": ["Within 1.5 eV of the Fermi level the density of states, per eV and atom and averaged over about 0.1 eV, is highest (1.51) at −1.30 eV. It stays above half of that from −2.23 to −0.58 eV, which reaches beyond those 1.5 eV. Within 1.5 eV of the Fermi level it is lowest (0.13) at +1.35 eV."]}, "run_times": {"this_property": ["Our DFT code, r²SCAN single point with density of states, 2 runs (10 atoms, 324 k-points, 1,792-point k-mesh for the density of states): 34 to 37 s each on 16 vCPUs (AMD EPYC).", "Of these, the runs added for the analysis of the shells (methods run: r²SCAN) used 9.1 vCPU-minutes.", "Of these, the runs added for the analysis of the Fermi level (methods run: r²SCAN) used 9.9 vCPU-minutes.", "A calculation may also rest on runs that weren't added for it."]}}